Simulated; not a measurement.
{"formula": "Mg3Ir2CuIn3", "space_group": "P-62m", "property": "plasma frequency and Fermi velocity", "method": {"name": "r²SCAN", "program": "The DFT code and BoltzTraP2 26.3.1", "known_error": "In our tests on 28 metals, its plasma frequencies missed the measured ones by 13% in the median and were mostly too high, most of all in the magnets Fe and FeSn, at 1.7 and 2.6 times the measured."}, "notes": ["BoltzTraP2 interpolated the bands from 693 irreducible k-points. The sums over the Fermi surface are at 300 K, without spin–orbit coupling. The plasma frequency is Drude's, unscreened. All electrons are taken to have one mean free path λ, which isn't calculated. Correlations that make electrons heavier are left out."], "structure": {"cell": {"a": 7.646, "c": 3.141}, "sites": [["Mg", "3f", 0.3889, 0, 0], ["Ir", "2d", "1/3", "2/3", 0.5], ["Cu", "1a", 0, 0, 0], ["In", "3g", 0.7148, 0, 0.5]], "relaxed_in": "r²SCAN", "starting_structure": "a calculated one from the Alexandria database"}, "values": {"plasma_frequency_eV": 4.82, "rms_fermi_velocity_1e5_m_per_s": 6.35, "resistivity_times_mean_free_path_1e-16_ohm_m2": 14.4, "lowest_plasma_frequency_eV": 4.39, "highest_plasma_frequency_eV": 5.03, "resistivity_times_mean_free_path_along_best_axis_1e-16_ohm_m2": 14.4, "resistivity_times_mean_free_path_along_worst_axis_1e-16_ohm_m2": 14.5}, "ground_state": {"method": "r²SCAN", "program": "dft", "energy_above_hull_meV_per_atom": 76, "magnetic_order": "none"}, "notes_on_the_results": {"notes": ["The plasma frequency is 5.03 eV in the ab plane and 4.39 along c, with a root mean square of 4.82. On their own k-mesh, these sums have 0.39 states per eV and atom at the Fermi level.", "The resistivity times λ is 14.4 × 10⁻¹⁶ Ω m² in the ab plane and 14.5 along c, with a harmonic mean of 14.4."]}, "run_times": {"this_property": ["r²SCAN single point with band energies, 2 runs (9 atoms, 325 k-points): 22 s (bands at 56 k-points) and 31 s (bands at 132 k-points) on 4 vCPUs (AMD EPYC).", "r²SCAN single point with band energies, 5 runs (9 atoms, 325 k-points): from 14 s to 25 s (both of those: bands at 320 k-points) on 16 vCPUs (AMD EPYC), summing to 97 s.", "BoltzTraP2, band interpolation and Boltzmann transport, 4 runs (9 atoms, 6 bands): from 9 s (285 irreducible k-points) to 16 s (693 irreducible k-points) on 4 vCPUs (AMD EPYC), summing to 47 s.", "Together these used 33 vCPU-minutes."]}}